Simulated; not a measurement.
{"formula": "V2Pd5Pt", "space_group": "Pbam", "property": "magnetic ground state among collinear orders", "method": {"name": "r²SCAN", "program": "dft", "known_error": "On metals of V to Ni other than oxides and halides in our tests, it told rightly whether a magnet has a net moment or is an antiferromagnet in 82 of 96, made strong magnets' net moments 14% too large on average, and gave moments to 13 of 22 that have no magnetic order. Its competing phases and elements may have used any of our builds. Put on one zero, their energies agreed within 0.13 meV per atom in nine of ten, but about one magnetic run in fifty ended in another state."}, "notes": ["The moments are spins alone, and a site's is that within a sphere whose radius is about 0.4 of its atom's shortest bond.", "The values with spin–orbit coupling rest on a further run, with no atom moved and the spins started along c. All the others leave it out.", "Plain r²SCAN's moments in the antiferromagnetic metals that we tested were about right where the measured ones are large, but 1 to 2 μB too high where those are about 2 μB or less. Plain r²SCAN also gives moments, small or large, to many metals that have no magnetic order."], "caution": "Some of these results are doubtful; see the notes after them.", "values": {"magnetic_order": "antiferromagnetic", "kind_of_order_is_decided_in_this_method": true, "net_moment_μB_per_formula_unit": 0.0, "site_moments_μB": {"V": [1.79, -1.79]}, "with_spin_orbit": {"sizes_of_spin_moments_μB": {"V": 1.79}}, "without_it_on_the_same_k_points": {"sizes_of_spin_moments_μB": {"V": 1.8}}, "list_of_orders": [{"order": "the ground state's order (spins opposed in all of the V–V pairs at 3.80 Å, all at 3.87 Å, all at 3.91 Å and none at 5.50 Å)", "energy_meV_per_magnetic_atom": -37}, {"order": "spins opposed in none of the V–V pairs at 3.80 Å, none at 3.87 Å, 2/3 at 3.91 Å and 7/10 at 5.50 Å", "energy_meV_per_magnetic_atom": -10.2}, {"order": "parallel spins", "energy_meV_per_magnetic_atom": 0}, {"order": "spins opposed in none of the V–V pairs at 3.80 Å, none at 3.87 Å, 2/3 at 3.91 Å and 3/5 at 5.50 Å", "energy_meV_per_magnetic_atom": 7.1}]}, "structure": {"cell": {"a": 5.485, "b": 10.965, "c": 3.895}, "sites": [["V", "4g", 0.2354, 0.3777, 0], ["Pd", "2b", 0, 0, 0.5], ["Pd", "4g", 0.2398, 0.1268, 0], ["Pd", "4h", 0.0063, 0.7494, 0.5], ["Pt", "2d", 0, 0.5, 0.5]], "relaxed_in": "r²SCAN", "starting_structure": "a calculated one from the Alexandria database"}, "ground_state": {"method": "r²SCAN", "program": "dft", "energy_above_hull_meV_per_atom": 13}, "notes_on_the_results": {"notes": ["By their coarse meshes of k-points, the list's energies can be several meV off.", "Spins are opposed in all of the V–V pairs at 3.72 Å and in all at 3.90 Å.", "This is the lowest state found from 14 collinear starts. The list's distances and energies, per V, are from rougher runs with fewer k-points, on the structure relaxed from parallel spins. With the two compared states relaxed and with the full k-points, this state lies 42 meV per V below parallel spins. The list leaves out further states, from +7.2 up."]}}